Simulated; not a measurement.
{"formula": "Mn2FeZnN", "space_group": "P4/mmm", "property": "plasma frequency and Fermi velocity", "method": {"name": "r²SCAN", "program": "The DFT code and BoltzTraP2 26.3.1", "known_error": "In our tests on 28 metals, its plasma frequencies missed the measured ones by 13% in the median and were mostly too high, most of all in the magnets Fe and FeSn, at 1.7 and 2.6 times the measured."}, "notes": ["BoltzTraP2 interpolated the bands from 5305 irreducible k-points. The sums over the Fermi surface are at 300 K, without spin–orbit coupling. The plasma frequency is Drude's, unscreened. All electrons are taken to have one mean free path λ, which isn't calculated. Correlations that make electrons heavier are left out.", "These are the figures of the magnetic order that is given, and can change much with that order.", "The remaining notes are on the crystal's structure and ground state.", "r²SCAN can give a metal moments that are too large, or that the real one lacks, and can choose the wrong order.", "r²SCAN's large moments on Mn made several metals' volumes over 5% too large in our tests.", "r²SCAN puts the magnetic metals Cr, Fe and Co too low in energy beside many of their compounds, so this crystal's energy above the hull may be too high."], "caution": "The crystal's structure or ground state is in some doubt; see the notes after the results.", "structure": {"cell": {"a": 3.986, "c": 3.727}, "sites": [["Mn", "2e", 0, 0.5, 0.5], ["Fe", "1a", 0, 0, 0], ["Zn", "1c", 0.5, 0.5, 0], ["N", "1b", 0, 0, 0.5]], "relaxed_in": "r²SCAN", "starting_structure": "a calculated one, made by putting other elements into a structure from the Materials Project or the Crystallography Open Database and relaxing it with the learned potential PET-OMat"}, "values": {"plasma_frequency_eV": 1.74, "rms_fermi_velocity_1e5_m_per_s": 2.6, "resistivity_times_mean_free_path_1e-16_ohm_m2": 45.8, "lowest_plasma_frequency_eV": 1.67, "highest_plasma_frequency_eV": 1.86, "resistivity_times_mean_free_path_along_best_axis_1e-16_ohm_m2": 38.2, "resistivity_times_mean_free_path_along_worst_axis_1e-16_ohm_m2": 50.8}, "ground_state": {"method": "r²SCAN", "program": "dft", "energy_above_hull_meV_per_atom": 44, "magnetic_order": "antiferromagnetic"}, "notes_on_the_results": {"notes": ["The plasma frequency is 1.67 eV in the ab plane and 1.86 along c, with a root mean square of 1.74. On their own k-mesh, these sums have 0.20 states per eV and atom at the Fermi level.", "The resistivity times λ is 50.8 × 10⁻¹⁶ Ω m² in the ab plane and 38.2 along c, with a harmonic mean of 45.8.", "The remaining notes are on the crystal's structure and ground state.", "In its magnetic order, a distortion strains the crystal by up to 1.0% and shifts atoms by up to 0.09 Å, which is averaged out in the structure that is given."]}, "run_times": {"this_property": ["r²SCAN single point with band energies, 23 runs (20 atoms, 432 k-points, spin-polarised): from 47 s (bands at 104 k-points) to 1.9 min (bands at 320 k-points) on 16 vCPUs (AMD EPYC), summing to 32 min.", "BoltzTraP2, band interpolation and Boltzmann transport, 4 runs (20 atoms): from 3 s (12 bands, 104 irreducible k-points) to 16 s (14 bands, 1,814 irreducible k-points) on 4 vCPUs (Intel Xeon), summing to 30 s.", "BoltzTraP2, band interpolation and Boltzmann transport (20 atoms, 14 bands, 5,305 irreducible k-points): 2.7 min on 32 vCPUs (AMD EPYC).", "Together these used 9.9 vCPU-hours."]}}